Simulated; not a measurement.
{"formula": "Hf2TiPt4Sb4", "space_group": "I-42m", "property": "large polarons", "method": {"name": "r²SCAN, by Fröhlich's model and Feynman's solution of it, from the band masses, the Born charges and the vibrations at Γ", "program": "dft", "known_error": "In our tests on six simple semiconductors and halides, the electrons' coupling lay within 20% of the value that follows from measurements in five (listed by Devreese, arXiv:cond-mat/0004497) and was half of it in CuCl (whose measured phonon we took from memory), and holes, edges of d or f bands and compounds of Pb, Bi or Po weren't tested."}, "notes": ["Spin–orbit coupling is left out. Where an edge is made of the levels of Hf or Pt or Sb, other than s levels, it can change that carrier's mass severalfold, and the other values change with the mass.", "Masses are in electron masses, at the polar phonons' energy from each band edge, and α is the Fröhlich coupling. The model leaves out short-range forces, which can trap a carrier whatever its α.", "Here k is in the reciprocal vectors of the cell that is given."], "caution": "Some of these results are doubtful; see the notes after them.", "values": {"electron_frohlich_coupling": 0.138, "electron_polaron_binding_meV": 3.3, "electron_polaron_mass_m_e": 0.36, "hole_frohlich_coupling": 0.171, "hole_polaron_binding_meV": 4.0, "hole_polaron_mass_m_e": 0.48, "mean_longitudinal_polar_phonon_meV": 24}, "structure": {"cell": {"a": 6.305, "c": 12.387}, "sites": [["Hf", "4d", 0, 0.5, 0.25], ["Ti", "2a", 0, 0, 0], ["Pt", "8i", 0.2299, 0.2299, 0.1284], ["Sb", "4c", 0, 0.5, 0], ["Sb", "4e", 0, 0, 0.2685]], "relaxed_in": "r²SCAN", "starting_structure": "a calculated one from the Open Quantum Materials Database"}, "ground_state": {"method": "r²SCAN", "program": "dft", "energy_above_hull_meV_per_atom": 4, "magnetic_order": "none"}, "notes_on_the_results": {"notes": ["ε∞ is 16.41 and ε₀ is 19.3, and 1/ε∞ − 1/ε₀, as a mean over directions, is 0.00925. The longitudinal polar modes that screen most lie between 22 and 32 meV.", "Electrons, at the zone-boundary point k = (0, 0, 1): the conductivity mass is 0.35, and α uses ⟨√m⟩² = 0.38. Summed over the polar modes, α is 0.14, and with a mean phonon of 24 meV the length √(ħ/2mω) is 20.6 Å. The polaron is bound by 3.3 meV, and its mass is 0.36. By direction and band, the masses run from about 0.27 to 0.84 or more, so one mass stands for them only roughly.", "Holes, at the zone-boundary point k = (0.5, 0.5, 0.5): the conductivity mass is 0.46, and α uses ⟨√m⟩² = 0.57. Summed over the polar modes, α is 0.17, and with a mean phonon of 24 meV the length √(ħ/2mω) is 16.8 Å. The polaron is bound by 4.0 meV, and its mass is 0.48. With the band's anisotropy, the coupling is taken to add to the polaron's mass as α = 0.23 would in a round band. By direction and band, the masses run from about 0.29 to 4.3 or more, so one mass stands for them only roughly. Another valley at Γ, 0.12 eV further from the gap, is left out.", "With so narrow a calculated gap, ε∞ and a light band's mass can be far off, and the polarons' values with them.", "The remaining notes are on the crystal's structure and ground state.", "Without spin–orbit coupling, a narrow gap in r²SCAN of a compound of Sb, Te, Hg or Tl can be too wide as well as too narrow."]}, "run_times": {"this_property": ["r²SCAN DFPT Γ-point phonons, permittivity and Born charges with their ground state (11 atoms, 5×5×5 k-mesh, further k-points of its own for the field's response): 95 s on 16 vCPUs (AMD EPYC).", "r²SCAN single point with band energies, 4 runs (11 atoms, 36 k-points): from 6 s (bands at 3 k-points) to 26 s (bands at 49 k-points) on 4 vCPUs (AMD EPYC), summing to 66 s.", "Together these used 30 vCPU-minutes."]}}